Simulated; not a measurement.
{"material": "amorphous Si₉₅H₅ at 2.404 g/cm³", "nominal_atomic_percent": {"H": 5.0, "Si": 95.0}, "how_its_cells_were_made": "Learned potentials (NEPs) cooled 6 melts of about 104 atoms (starting temperature 1900 to 2200 K) at 4.3 to 18 K/ps, at the stated density. Of several coolings of each, the amorphous one of lowest energy was annealed by the learned potential PET-MAD. The amorphous ones were 5 from NEP89 and 1 from the NEP fitted to PBEsol. VASP, in r²SCAN+rVV10 without spin, then relaxed each glass's atoms at 0 K. Springs hindered gas molecules from forming while it was hot. The density is an input. So fast a quench leaves far more dangling bonds than a real film has, and the composition may really crystallise or unmix.", "cell": "Number 3 of 6. One cell's values scatter about the glass's.", "atoms_in_the_cell": {"H": 6, "Si": 99}, "structure": {"method": "A learned potential's quench, last relaxed in r²SCAN+rVV10 by our DFT code.", "cubic_cell_side_angstrom": 12.439, "positions_angstrom": {"H": [[4.46, 4.62, 8.71], [7.91, 6.61, 1.32], [1.29, 2.46, 3.48], [3.55, 1.13, 4.56], [4.04, 5.99, 5.76], [3.53, 4.2, 1.79]], "Si": [[4.35, 6.08, 4.3], [0.06, 10.24, 6.12], [1.87, 11.76, 8.63], [3.75, 2.53, 7.18], [11.48, 6.07, 8.0], [3.79, 0.58, 11.97], [4.16, 1.58, 3.24], [11.5, 2.07, 1.3], [12.08, 9.13, 2.63], [3.18, 7.71, 12.06], [0.54, 0.27, 1.52], [4.06, 11.03, 8.03], [10.92, 11.79, 7.21], [6.46, 6.42, 1.62], [12.32, 12.35, 3.78], [1.89, 9.62, 3.11], [4.76, 3.81, 3.61], [8.67, 6.01, 10.71], [0.94, 9.65, 8.18], [9.51, 1.13, 10.45], [6.99, 4.41, 6.81], [3.37, 10.71, 1.64], [4.31, 9.61, 9.91], [9.16, 2.23, 8.38], [11.07, 2.54, 11.53], [9.57, 11.24, 1.14], [2.16, 4.19, 7.87], [7.54, 1.18, 11.9], [2.38, 7.89, 7.66], [6.89, 1.05, 5.39], [6.3, 3.18, 12.25], [6.81, 4.74, 10.64], [1.98, 5.45, 9.92], [0.4, 2.81, 8.46], [12.21, 6.22, 10.2], [10.69, 1.41, 4.69], [0.68, 11.2, 12.11], [5.16, 2.01, 9.02], [5.84, 11.94, 11.6], [7.21, 9.2, 3.06], [1.82, 0.24, 10.76], [6.59, 9.71, 11.99], [2.37, 3.79, 11.44], [2.16, 4.38, 1.2], [0.82, 6.55, 4.68], [9.29, 7.59, 12.25], [10.91, 3.56, 5.56], [1.16, 6.05, 6.87], [5.56, 3.04, 5.68], [10.85, 3.8, 7.85], [6.8, 9.16, 9.77], [1.94, 6.66, 1.24], [8.32, 9.31, 1.01], [6.38, 4.11, 1.96], [5.38, 10.64, 2.86], [10.87, 10.68, 11.67], [5.37, 7.81, 0.19], [11.33, 9.29, 9.16], [3.46, 7.28, 9.7], [11.88, 8.38, 4.81], [11.87, 4.87, 3.92], [8.77, 10.17, 4.58], [4.34, 2.63, 11.14], [2.8, 9.97, 11.94], [6.25, 0.38, 3.16], [2.85, 0.58, 1.63], [1.76, 11.28, 4.83], [0.56, 3.38, 2.55], [8.63, 6.48, 4.53], [3.98, 9.15, 6.49], [2.48, 0.62, 6.42], [2.59, 7.36, 3.37], [4.07, 10.73, 4.76], [9.15, 0.82, 6.41], [5.79, 12.19, 9.27], [7.76, 10.98, 8.67], [11.31, 8.32, 11.3], [7.3, 10.36, 6.43], [8.07, 0.51, 1.61], [10.04, 7.91, 7.77], [8.13, 7.35, 8.92], [8.42, 3.73, 3.03], [0.38, 0.78, 7.4], [8.7, 4.29, 5.29], [10.01, 11.37, 9.49], [9.7, 8.25, 5.52], [5.17, 5.8, 9.32], [6.5, 6.5, 7.56], [10.63, 6.04, 0.83], [6.12, 8.31, 6.21], [7.14, 3.27, 8.81], [0.77, 2.31, 10.67], [12.3, 7.6, 0.89], [9.9, 5.5, 2.87], [10.66, 4.84, 11.27], [5.49, 11.85, 6.23], [6.45, 7.21, 4.04], [9.63, 1.82, 2.65], [10.63, 10.87, 3.16]]}}, "density": {"method": "It's an input.", "g_per_cm3": 2.4}, "pressure": {"method": "The static pressure at that density, in r²SCAN+rVV10 by our DFT code.", "known_error": "It was within 1.5 GPa of VASP's in 19 films. It depends on the quench, and isn't a prediction of a deposited film's stress.", "gpa": 3.0}, "thermal_conductivity": {"method": "Calculated by the harmonic theory of Allen and Feldman, in r²SCAN+rVV10 without spin, by our plane-wave PAW DFT code. That relaxed the cell's atoms again at its volume, to 0.003 eV/Å, and found its force constants by perturbation theory, at 500 eV and the k-point (¼, ¼, ¼). They were interpolated to 4×4×4 wavevectors. The long-ranged forces of the Born charges are left out in this cell, where the filled and empty levels at that k-point, which may be a defect's, lie within 0.5 eV, and the levels there are smeared by 0.05 eV. A mode's diffusivity sums its couplings to the others by the heat flux, and we gave that sum's delta function a Gaussian's standard deviation of 1.1 meV, which is four spacings of the lower half of the modes. The modes have Bose–Einstein statistics, and the structure is frozen at every temperature. Anharmonicity, the long free paths of sound waves, any electrons' heat and a film's interfaces are left out.", "known_error": "It failed its check, and can read far too low. For 17 films of silicon nitride, silicon and carbon at room temperature, it gave a median 0.7 of the measured value, and 0.4 to 1.0 for eight in ten. It told them apart no better than one constant does. Hydrogenated silicon came out at a third of the measured value, and a bulk diamond-like carbon at under a tenth. Three carbon films read 0.8 to 1.5 at room temperature, and 0.4 to 0.9 at 100 K.", "cautions": ["Some of these results are doubtful; see the notes after them."], "at_300_k_w_per_m_k": 0.744, "along_x_y_and_z_at_300_k_w_per_m_k": [0.753, 0.752, 0.725], "by_temperature_w_per_m_k": {"100 K": 0.452, "150 K": 0.59, "200 K": 0.668, "250 K": 0.714, "300 K": 0.744, "400 K": 0.776, "500 K": 0.792, "600 K": 0.801}, "notes_on_the_results": {"cautions": ["In this cell, halving or doubling the Gaussian changes the value at 100 K by 14%."]}}, "run_times": ["r²SCAN+rVV10 relaxation, perturbation theory and Allen–Feldman sums in our DFT code (105 atoms): 1,725 s on 16 vCPUs (AMD EPYC)."]}